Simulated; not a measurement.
{"material": "RuSb on ZnO(000-1)", "family": "contacts to zinc oxide and gallium oxide", "design": {"semiconductor": "ZnO", "face": "(000-1)", "contact": "RuSb"}, "name": "RuSb on ZnO(000-1)", "semiconductor": "ZnO", "semiconductor_face": "(000-1)", "contact": "RuSb", "contact_structure": "relaxed from COD 9009912", "contact_space_group": "Pnma", "spin": "none, so any magnetic order is left out", "terminating_element": null, "segregated_element": null, "method": "Periodic cells of alternating semiconductor and contact, each with two interfaces and its own orientation of the contact, which takes the strain. The learned potential PET-MAD chose each cell's endings and arrangement. Our DFT code then relaxed all but the semiconductor's middle in r²SCAN (PAW, 480 eV). A barrier joins r²SCAN's Fermi level to the bulk's HSE06 band edges through the electrostatic potential in that middle, with spin–orbit coupling in the valence edge. It is the named face's, and the interface energy is the mean of that face's and the opposite one's. The interface energy is against the bulk semiconductor and the strained contact, whose strain energy is the learned potential's, at the chemical potentials given, which are in the middle of any range that is left free, and against the pure element for any added atoms. That with no reservoir has each cell at the potentials that favour it least, of those that the two crystals allow. A relaxation has settled once its forces are under 0.12 eV/Å and the next step promises under 0.03 eV, or once they are under 0.35 eV/Å and two steps have gained under 0.03 eV.", "check_against_measurements": {"summary": "This method failed its comparison with measurements on such contacts. Against published electron barriers of 28 contacts on ZnO and β-Ga₂O₃, it was 0.57 eV off (root mean square), and 0.28 eV too low on average. The difference between two contacts was 0.75 eV off, which is worse than the 0.25 eV of predicting none, as it makes barriers vary with the metal far more than measured ones do. Compounds and interface energies are unchecked. That comparison came before the search was made to favour stoichiometric faces, and a rerun of most of its cases was still worse than predicting none. The calculated gaps of ZnO and β-Ga₂O₃ are only 2.50 and 4.19 eV, against a measured 3.35 (as quoted in Allen's thesis, University of Canterbury, 2008) and 4.88 (as quoted by Mock et al., Physical Review B 96, 245205, 2017), so hole barriers are probably too low. So these values are this method's, and aren't known to be a real contact's.", "properties": {}}, "notes": ["with one cell, the barrier is that of the arrangement found, and another search could give a different one", "on this polar face the barrier is rough, as the potential's slope in the semiconductor's middle is followed in a straight line to the face", "every interface is clean and at 0 K; the search lets the outer 3 to 4 Å of each crystal mix, which for a reactive metal can take up most or all of the contact, as that may be only 11 Å thick", "the search is short and can miss the lowest arrangement, and the barriers have no image lowering or band bending", "the k-mesh is shifted to leave out the zone's centre, so states at a band's very edge aren't sampled; a negative barrier means that the Fermi level lies in the band, and its size is rough", "VASP supplied the band edges' small steps from the k-mesh to the true extrema, and the spin–orbit shift", "in choosing the cells, any more or less O than a stoichiometric face has was priced at whichever end of the semiconductor's range of chemical potentials favours it least", "the search could add or remove outer atoms, so the element that meets the contact needn't be the one that usually ends this face"], "caution": "Some of these results are doubtful; see the notes after them.", "electron_barrier_eV": 0.27, "hole_barrier_eV": 2.23, "hse06_band_gap_eV": 2.5, "interface_energy_J_per_m2": 1.08, "interface_energy_with_no_reservoir_J_per_m2": 1.18, "values_are": "means over the cells", "cells_without_a_result": 0, "barrier_standard_error_eV": 0.27, "barrier_standard_error_is": "from the 0.27 eV by which such a contact's cells usually scatter", "chemical_potentials_against_the_elements_eV": {"Zn": -1.64, "O": -1.64, "Ru": -0.15, "Sb": -0.15}, "cells": [{"contact_face": "(100)", "contact_strains_percent": [-1.8, -2.1], "area_angstrom2": 72.7, "formula": "O72Ru30Sb36Zn72", "electron_barrier_eV": 0.27, "hole_barrier_eV": 2.23, "interface_energy_J_per_m2": 1.08, "rough_electron_barrier_at_the_opposite_face_eV": -0.06, "k_mesh": [4, 2, 1], "largest_force_eV_per_angstrom": 0.098, "relaxation_settled": true, "thickest_mixed_layer_angstrom": 0.0, "contact_atoms": 66, "contact_atoms_over_3.6_angstrom_from_the_semiconductors": 54, "structure_from_the_learned_potential": {"lattice_angstrom": [[6.478, 0.0, 0.0], [0.0, 11.219, 0.0], [-1.98, -2.833, 41.393]], "species": ["Sb", "Sb", "Sb", "Ru", "Ru", "Ru", "Ru", "Ru", "Ru", "Sb", "Sb", "Sb", "Sb", "Sb", "Sb", "Zn", "Zn", "Zn", "Zn", "Zn", "Zn", "O", "Zn", "O", "Zn", "O", "O", "O", "O", "O", "O", "Zn", "Zn", "Zn", "Zn", "Zn", "Zn", "Zn", "Zn", "O", "O", "O", "O", "O", "O", "O", "O", "Zn", "Zn", "Zn", "Zn", "Zn", "Zn", "Zn", "Zn", "O", "O", "O", "O", "O", "O", "O", "O", "Zn", "Zn", "Zn", "Zn", "Zn", "Zn", "Zn", "Zn", "O", "O", "O", "O", "O", "O", "O", "O", "Zn", "Zn", "Zn", "Zn", "Zn", "Zn", "Zn", "Zn", "O", "O", "O", "O", "O", "O", "O", "O", "Zn", "Zn", "Zn", "Zn", "Zn", "Zn", "Zn", "Zn", "O", "O", "O", "O", "O", "O", "O", "O", "Zn", "Zn", "Zn", "Zn", "Zn", "Zn", "Zn", "Zn", "O", "O", "O", "O", "O", "O", "O", "O", "Zn", "Zn", "Zn", "Zn", "Zn", "Zn", "Zn", "Zn", "O", "O", "O", "O", "O", "O", "O", "O", "Zn", "Zn", "Zn", "Zn", "Zn", "Zn", "Zn", "Zn", "O", "O", "O", "O", "O", "O", "O", "O", "Sb", "Sb", "Sb", "Sb", "Sb", "Sb", "Ru", "Ru", "Ru", "Ru", "Ru", "Ru", "Sb", "Sb", "Sb", "Sb", "Sb", "Sb", "Ru", "Ru", "Ru", "Ru", "Ru", "Ru", "Sb", "Sb", "Sb", "Sb", "Sb", "Sb", "Ru", "Ru", "Ru", "Ru", "Ru", "Ru", "Sb", "Sb", "Sb", "Sb", "Sb", "Sb", "Ru", "Ru", "Ru", "Ru", "Ru", "Ru", "Sb", "Sb", "Sb"], "cartesian_positions_angstrom": [[1.16, 9.356, -16.184], [1.109, 5.677, -16.044], [1.116, 1.843, -15.967], [3.591, 1.856, -14.927], [3.554, 9.174, -14.998], [6.167, 3.785, -14.87], [6.139, 7.63, -14.899], [3.53, 5.817, -14.817], [6.183, 11.086, -14.737], [2.18, 3.74, -13.63], [2.294, 11.132, -13.629], [2.031, 7.614, -13.544], [5.542, 5.681, -13.217], [5.462, 1.921, -13.196], [5.268, 9.282, -13.11], [1.671, 2.924, -10.939], [1.668, 8.355, -10.872], [3.116, 11.202, -10.914], [6.409, 5.626, -10.729], [4.932, 2.724, -10.712], [4.878, 8.506, -10.639], [1.588, 1.057, -10.196], [3.253, 5.621, -10.447], [3.331, 3.723, -10.134], [-0.012, 0.012, -10.474], [0.043, 3.752, -10.131], [3.191, 9.373, -10.121], [1.578, 6.51, -10.101], [4.753, 0.831, -10.102], [0.122, 9.342, -10.073], [4.835, 6.642, -10.026], [0.02, 3.741, -8.132], [3.217, 9.37, -8.126], [1.63, 0.984, -8.161], [3.263, 3.718, -8.105], [1.595, 6.547, -8.081], [4.814, 0.914, -8.091], [0.043, 9.344, -8.065], [4.864, 6.585, -8.02], [0.011, 0.026, -7.562], [3.234, 5.603, -7.542], [4.884, 2.793, -7.533], [4.857, 8.468, -7.509], [6.467, 5.602, -7.502], [1.635, 2.826, -7.517], [3.194, 11.227, -7.509], [1.642, 8.4, -7.484], [-0.002, 5.604, -5.501], [1.626, 8.414, -5.491], [0.003, 0.012, -5.543], [1.623, 2.809, -5.518], [3.237, 5.605, -5.522], [4.857, 8.434, -5.504], [3.226, 0.007, -5.512], [4.866, 2.801, -5.525], [4.854, 6.555, -4.93], [6.483, 9.366, -4.926], [4.858, 0.932, -4.93], [6.48, 3.737, -4.918], [1.621, 6.539, -4.919], [3.238, 9.36, -4.911], [1.611, 0.944, -4.92], [3.248, 3.74, -4.926], [4.858, 6.545, -2.929], [6.478, 9.35, -2.929], [4.858, 0.935, -2.929], [6.478, 3.74, -2.929], [1.619, 6.545, -2.929], [3.239, 9.35, -2.929], [1.619, 0.935, -2.929], [3.239, 3.74, -2.929], [0.0, 5.61, -2.296], [1.619, 8.415, -2.296], [0.0, 0.0, -2.296], [1.619, 2.805, -2.296], [3.239, 5.61, -2.296], [4.858, 8.415, -2.296], [3.239, 0.0, -2.296], [4.858, 2.805, -2.296], [0.0, 5.61, -0.316], [1.619, 8.415, -0.316], [0.0, 0.0, -0.316], [1.619, 2.805, -0.316], [3.239, 5.61, -0.316], [4.858, 8.415, -0.316], [3.239, 0.0, -0.316], [4.858, 2.805, -0.316], [4.858, 6.545, 0.316], [6.478, 9.35, 0.316], [4.858, 0.935, 0.316], [6.478, 3.74, 0.316], [1.619, 6.545, 0.316], [3.239, 9.35, 0.316], [1.619, 0.935, 0.316], [3.239, 3.74, 0.316], [4.858, 6.545, 2.296], [6.478, 9.35, 2.296], [4.858, 0.935, 2.296], [6.478, 3.74, 2.296], [1.619, 6.545, 2.296], [3.239, 9.35, 2.296], [1.619, 0.935, 2.296], [3.239, 3.74, 2.296], [0.0, 5.61, 2.929], [1.619, 8.415, 2.929], [0.0, 0.0, 2.929], [1.619, 2.805, 2.929], [3.239, 5.61, 2.929], [4.858, 8.415, 2.929], [3.239, 0.0, 2.929], [4.858, 2.805, 2.929], [0.013, 5.59, 4.903], [1.61, 8.409, 4.912], [-0.011, 0.011, 4.907], [1.616, 2.798, 4.906], [3.246, 5.599, 4.903], [4.857, 8.412, 4.89], [3.246, 0.004, 4.908], [4.854, 2.79, 4.911], [4.871, 6.544, 5.51], [6.464, 9.357, 5.525], [4.854, 0.933, 5.585], [6.474, 3.723, 5.549], [1.628, 6.532, 5.523], [3.242, 9.347, 5.517], [1.62, 0.929, 5.543], [3.234, 3.731, 5.541], [4.912, 6.551, 7.468], [3.249, 9.329, 7.48], [1.622, 0.908, 7.511], [3.236, 3.723, 7.512], [6.434, 9.386, 7.491], [6.451, 3.71, 7.525], [1.645, 6.511, 7.501], [4.854, 0.941, 7.58], [1.595, 8.421, 8.009], [6.492, 5.591, 8.119], [3.303, 5.606, 8.102], [1.619, 2.779, 8.167], [3.224, 11.176, 8.167], [0.014, 0.009, 8.191], [4.83, 2.815, 8.199], [4.848, 8.398, 8.187], [1.429, 8.387, 9.937], [3.372, 5.745, 10.043], [1.522, 2.799, 10.11], [0.123, 5.537, 10.1], [3.31, 11.134, 10.124], [6.43, 0.0, 10.194], [4.889, 8.408, 10.163], [4.83, 2.794, 10.208], [1.703, 6.568, 10.498], [4.824, 0.934, 10.649], [6.448, 9.367, 10.741], [6.438, 3.727, 10.76], [3.14, 9.215, 10.777], [3.125, 3.858, 10.8], [1.703, 0.927, 10.892], [5.018, 6.54, 10.92], [2.461, 8.482, 12.642], [2.44, 4.538, 12.656], [2.233, 0.922, 12.907], [5.617, 6.514, 13.03], [5.587, 10.18, 13.379], [5.585, 2.862, 13.393], [1.598, 6.509, 14.191], [1.608, 10.145, 14.37], [1.602, 2.895, 14.398], [4.216, 8.174, 14.423], [4.209, 4.861, 14.431], [4.253, 0.908, 14.501], [0.132, 4.752, 15.643], [0.26, 0.907, 15.661], [0.143, 8.283, 15.614], [3.489, 10.156, 16.262], [3.483, 2.881, 16.282], [3.292, 6.516, 16.307], [0.971, 10.137, 17.344], [0.954, 2.884, 17.374], [0.92, 6.53, 17.466], [4.829, 0.908, 17.424], [4.816, 4.781, 17.544], [4.827, 8.259, 17.522], [2.331, 0.904, 18.502], [2.35, 4.654, 18.724], [2.376, 8.39, 18.702], [5.623, 10.261, 19.191], [5.581, 2.757, 19.232], [5.582, 6.538, 19.422], [1.592, 10.368, 20.392], [1.582, 2.648, 20.405], [1.609, 6.548, 20.469], [4.165, 0.844, 20.444], [4.205, 4.583, 20.539], [4.207, 8.517, 20.551], [0.09, 0.88, 21.653], [0.243, 4.589, 21.629], [0.214, 8.48, 21.651], [3.365, 10.306, 22.339], [3.419, 2.699, 22.276], [3.507, 6.557, 22.291], [0.937, 10.305, 23.48], [0.927, 2.692, 23.444], [0.987, 6.56, 23.356], [4.808, 0.886, 23.58], [4.844, 4.595, 23.466], [4.847, 8.484, 23.553], [2.324, 0.953, 24.74], [2.348, 4.612, 24.535], [2.366, 8.368, 24.702]]}, "structure_relaxed_in_r2scan": {"lattice_angstrom": [[6.478, 0.0, 0.0], [0.0, 11.219, 0.0], [-1.969, -2.828, 41.363]], "species": ["Sb", "Sb", "Sb", "Ru", "Ru", "Ru", "Ru", "Ru", "Ru", "Sb", "Sb", "Sb", "Sb", "Sb", "Sb", "Zn", "Zn", "Zn", "Zn", "Zn", "Zn", "O", "Zn", "O", "Zn", "O", "O", "O", "O", "O", "O", "Zn", "Zn", "Zn", "Zn", "Zn", "Zn", "Zn", "Zn", "O", "O", "O", "O", "O", "O", "O", "O", "Zn", "Zn", "Zn", "Zn", "Zn", "Zn", "Zn", "Zn", "O", "O", "O", "O", "O", "O", "O", "O", "Zn", "Zn", "Zn", "Zn", "Zn", "Zn", "Zn", "Zn", "O", "O", "O", "O", "O", "O", "O", "O", "Zn", "Zn", "Zn", "Zn", "Zn", "Zn", "Zn", "Zn", "O", "O", "O", "O", "O", "O", "O", "O", "Zn", "Zn", "Zn", "Zn", "Zn", "Zn", "Zn", "Zn", "O", "O", "O", "O", "O", "O", "O", "O", "Zn", "Zn", "Zn", "Zn", "Zn", "Zn", "Zn", "Zn", "O", "O", "O", "O", "O", "O", "O", "O", "Zn", "Zn", "Zn", "Zn", "Zn", "Zn", "Zn", "Zn", "O", "O", "O", "O", "O", "O", "O", "O", "Zn", "Zn", "Zn", "Zn", "Zn", "Zn", "Zn", "Zn", "O", "O", "O", "O", "O", "O", "O", "O", "Sb", "Sb", "Sb", "Sb", "Sb", "Sb", "Ru", "Ru", "Ru", "Ru", "Ru", "Ru", "Sb", "Sb", "Sb", "Sb", "Sb", "Sb", "Ru", "Ru", "Ru", "Ru", "Ru", "Ru", "Sb", "Sb", "Sb", "Sb", "Sb", "Sb", "Ru", "Ru", "Ru", "Ru", "Ru", "Ru", "Sb", "Sb", "Sb", "Sb", "Sb", "Sb", "Ru", "Ru", "Ru", "Ru", "Ru", "Ru", "Sb", "Sb", "Sb"], "cartesian_positions_angstrom": [[1.15, 9.351, -16.114], [1.134, 5.632, -16.047], [1.148, 1.87, -16.046], [3.571, 1.886, -14.977], [3.564, 9.266, -15.018], [6.149, 3.74, -14.923], [6.145, 7.527, -14.915], [3.52, 5.721, -14.837], [6.166, 11.198, -14.77], [2.114, 3.7, -13.6], [2.259, 11.187, -13.625], [2.061, 7.597, -13.564], [5.531, 5.619, -13.225], [5.41, 1.955, -13.198], [5.325, 9.279, -13.184], [1.664, 2.925, -10.96], [1.692, 8.339, -10.925], [3.092, 11.199, -10.948], [6.418, 5.605, -10.751], [4.924, 2.721, -10.72], [4.89, 8.512, -10.699], [1.568, 1.056, -10.188], [3.267, 5.617, -10.569], [3.332, 3.73, -10.132], [-0.019, 0.004, -10.556], [0.035, 3.737, -10.107], [3.204, 9.367, -10.137], [1.592, 6.488, -10.122], [4.747, 0.812, -10.113], [0.141, 9.338, -10.098], [4.832, 6.646, -10.058], [0.02, 3.736, -8.141], [3.219, 9.366, -8.17], [1.622, 0.983, -8.194], [3.262, 3.723, -8.14], [1.603, 6.541, -8.132], [4.811, 0.9, -8.13], [0.05, 9.34, -8.118], [4.859, 6.584, -8.077], [0.007, 0.016, -7.547], [3.238, 5.604, -7.522], [4.877, 2.781, -7.52], [4.864, 8.466, -7.508], [6.466, 5.608, -7.499], [1.641, 2.822, -7.499], [3.186, 11.222, -7.502], [1.644, 8.392, -7.484], [-0.003, 5.61, -5.522], [1.627, 8.413, -5.515], [0.002, 0.01, -5.56], [1.625, 2.809, -5.527], [3.239, 5.608, -5.538], [4.86, 8.436, -5.53], [3.224, 0.005, -5.53], [4.864, 2.799, -5.54], [4.854, 6.557, -4.912], [6.485, 9.362, -4.909], [4.856, 0.929, -4.912], [6.478, 3.739, -4.905], [1.621, 6.539, -4.902], [3.24, 9.357, -4.898], [1.61, 0.942, -4.902], [3.25, 3.741, -4.907], [4.858, 6.545, -2.929], [6.478, 9.35, -2.929], [4.858, 0.935, -2.929], [6.478, 3.74, -2.929], [1.619, 6.545, -2.929], [3.239, 9.35, -2.929], [1.619, 0.935, -2.929], [3.239, 3.74, -2.929], [0.0, 5.61, -2.296], [1.619, 8.415, -2.296], [0.0, 0.0, -2.296], [1.619, 2.805, -2.296], [3.239, 5.61, -2.296], [4.858, 8.415, -2.296], [3.239, 0.0, -2.296], [4.858, 2.805, -2.296], [0.0, 5.61, -0.316], [1.619, 8.415, -0.316], [0.0, 0.0, -0.316], [1.619, 2.805, -0.316], [3.239, 5.61, -0.316], [4.858, 8.415, -0.316], [3.239, 0.0, -0.316], [4.858, 2.805, -0.316], [4.858, 6.545, 0.316], [6.478, 9.35, 0.316], [4.858, 0.935, 0.316], [6.478, 3.74, 0.316], [1.619, 6.545, 0.316], [3.239, 9.35, 0.316], [1.619, 0.935, 0.316], [3.239, 3.74, 0.316], [4.858, 6.545, 2.296], [6.478, 9.35, 2.296], [4.858, 0.935, 2.296], [6.478, 3.74, 2.296], [1.619, 6.545, 2.296], [3.239, 9.35, 2.296], [1.619, 0.935, 2.296], [3.239, 3.74, 2.296], [0.0, 5.61, 2.929], [1.619, 8.415, 2.929], [0.0, 0.0, 2.929], [1.619, 2.805, 2.929], [3.239, 5.61, 2.929], [4.858, 8.415, 2.929], [3.239, 0.0, 2.929], [4.858, 2.805, 2.929], [0.014, 5.594, 4.912], [1.602, 8.405, 4.922], [-0.013, 0.011, 4.914], [1.61, 2.801, 4.909], [3.242, 5.609, 4.911], [4.855, 8.413, 4.894], [3.246, 0.001, 4.914], [4.849, 2.792, 4.916], [4.87, 6.545, 5.509], [6.459, 9.358, 5.525], [4.852, 0.934, 5.577], [6.468, 3.724, 5.544], [1.624, 6.533, 5.54], [3.237, 9.343, 5.509], [1.62, 0.931, 5.53], [3.229, 3.735, 5.528], [4.909, 6.552, 7.478], [3.236, 9.311, 7.481], [1.622, 0.913, 7.507], [3.219, 3.734, 7.507], [6.418, 9.381, 7.506], [6.437, 3.71, 7.532], [1.637, 6.508, 7.543], [4.849, 0.941, 7.587], [1.579, 8.424, 8.015], [6.478, 5.581, 8.123], [3.306, 5.605, 8.105], [1.609, 2.784, 8.155], [3.22, 11.166, 8.136], [0.014, 0.012, 8.164], [4.81, 2.817, 8.177], [4.834, 8.395, 8.192], [1.409, 8.383, 9.958], [3.374, 5.742, 10.064], [1.509, 2.815, 10.111], [0.1, 5.531, 10.129], [3.308, 11.103, 10.096], [6.436, 0.016, 10.18], [4.865, 8.396, 10.194], [4.78, 2.804, 10.197], [1.689, 6.554, 10.438], [4.813, 0.933, 10.588], [6.426, 9.385, 10.715], [6.402, 3.704, 10.746], [3.114, 9.206, 10.783], [3.091, 3.865, 10.817], [1.713, 0.926, 10.828], [5.01, 6.536, 10.927], [2.462, 8.526, 12.699], [2.45, 4.529, 12.725], [2.247, 0.925, 12.839], [5.615, 6.525, 13.085], [5.627, 10.223, 13.426], [5.627, 2.845, 13.436], [1.593, 6.536, 14.128], [1.593, 10.242, 14.36], [1.587, 2.806, 14.375], [4.277, 8.249, 14.409], [4.276, 4.813, 14.423], [4.267, 0.921, 14.422], [0.217, 4.73, 15.647], [0.224, 0.915, 15.722], [0.212, 8.329, 15.628], [3.471, 10.221, 16.265], [3.465, 2.838, 16.276], [3.344, 6.531, 16.254], [0.981, 10.194, 17.353], [0.975, 2.849, 17.368], [0.968, 6.54, 17.402], [4.815, 0.919, 17.44], [4.844, 4.755, 17.459], [4.849, 8.306, 17.451], [2.361, 0.91, 18.552], [2.38, 4.669, 18.649], [2.404, 8.395, 18.639], [5.624, 10.266, 19.206], [5.602, 2.781, 19.219], [5.614, 6.537, 19.319], [1.585, 10.311, 20.368], [1.57, 2.714, 20.368], [1.607, 6.556, 20.411], [4.184, 0.89, 20.454], [4.208, 4.623, 20.482], [4.211, 8.458, 20.5], [0.126, 0.901, 21.621], [0.204, 4.638, 21.592], [0.18, 8.432, 21.613], [3.388, 10.289, 22.278], [3.391, 2.755, 22.228], [3.453, 6.536, 22.27], [0.942, 10.259, 23.387], [0.937, 2.774, 23.396], [0.966, 6.547, 23.35], [4.82, 0.935, 23.503], [4.842, 4.601, 23.455], [4.845, 8.432, 23.514], [2.335, 0.947, 24.624], [2.372, 4.626, 24.556], [2.389, 8.392, 24.645]]}}], "notes_on_the_results": {"notes": ["at electron barriers under 0.37 eV the Fermi level is inside r²SCAN's own conduction band, whose electrons may hold the barrier up", "the search could add or remove atoms at the chemical potentials given, as if from a reservoir, and the interface energy includes what that gained; had the two crystals been their only source, with pure elements left over, the same cells would give 1.18 J/m², or less if those elements reacted in turn"]}, "run_times": ["structure search with the learned potential PET-MAD, 2 runs (100 to 210 atoms): 635 to 830 s each on 16 vCPUs (AMD EPYC).", "r²SCAN relaxation in our DFT code (210 atoms): 904 s on 16 vCPUs (Intel Xeon).", "r²SCAN single point in our DFT code (210 atoms): 1,311 s on 16 vCPUs (Intel Xeon)."]}